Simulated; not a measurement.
{"material": "ZrSeS on PtTeSe", "family": "stacked monolayers of transition-metal dichalcogenides", "design": {"first": "PtTeSe", "second": "ZrSeS"}, "what": "The band offsets of one monolayer on another. The barrier for an electron is the second sheet's conduction edge less the first's, and for a hole the first's valence edge less the second's. Where a sheet's two faces are of different elements, the one named last faces the other sheet. A polar sheet's free structure may be given either way up. No sheet's stability was tested. Structures are Cartesian, in Å.", "method": "Each free sheet is relaxed in r²SCAN+rVV10 within its structure type, after a rough relaxation in PBEsol. Its band edges against the vacuum are HSE06's, with r²SCAN's shift by spin–orbit coupling. A slightly strained common cell, relaxed in r²SCAN+rVV10, adds the dipole that joining makes. It stands for a twisted or incommensurate stack, on which the spacing and binding depend. The sheets' mixing of states and screening of each other are left out, as are excitons, and an alloy is one ordered cell. All is in VASP, without spin polarisation.", "check_against_measurements": {"summary": "Five measured barriers for electrons, all between dichalcogenides of Mo, W or Pt, were missed by 0.07 eV on average, and the difference between two that share a sheet by 0.13 eV, against 0.29 for predicting no change. Three are differences of excitons' energies that neglect their binding, so are probably too small (Baranowski 2017, Catanzaro 2023, Zhao 2024), one is converted from a valence offset (Li 2021, with Goryca 2019's gaps), and the only one from tunnelling spectra was missed by 0.26 eV (Zhang 2025). No polar sheet, no sheet of Zr, Hf or Pd, and no gap or binding energy was checked.", "properties": {"barrier for electrons": {"bar": "missed, with only five measured junctions and four independent changes, where it asks for six of each (their error in a change was 0.13 eV, against 0.29 for predicting none)", "least_change_taken_as_resolved": "0.3 eV"}}, "failed": {"barrier for holes": "an error in a change of 1.12 eV, against a bar of 0.35 and 1.07 for predicting no change, mostly through three doubtful measurements among nine"}}, "first": {"name": "PtTeSe", "formula": "PtTeSe", "structure_type": "octahedra, like CdI₂", "edges_against_the_facing_vacuum_eV": {"r2SCAN": {"valence": -5.848, "conduction": -4.722}, "HSE06": {"valence": -5.997, "conduction": -4.565}, "HSE06_with_spin_orbit_shift": {"valence": -5.727, "conduction": -4.596}}, "edges_in_this_cell's_zone": ["Γ", "0.82 Å⁻¹ from Γ"], "gap_eV": 1.131, "least_direct_gap_eV": 1.656, "vacuum_rise_from_far_to_facing_side_eV": 0.883, "before_relaxing": {"symbols": ["Se", "Pt", "Te"], "cell": [[3.6608, 0.0, 0.0], [-1.8304, 3.170346, 0.0], [0.0, 0.0, 17.188142]], "positions": [[-0.0, 2.113564, 7.0], [0.0, 0.0, 8.444454], [1.8304, 1.056782, 10.188142]]}, "relaxed": {"symbols": ["Se", "Pt", "Te"], "cell": [[3.832608, 0.0, 0.0], [-1.916304, 3.319136, 0.0], [0.0, 0.0, 16.727501]], "positions": [[-0.0, 2.212757, 7.0], [-0.0, 0.0, 8.309944], [1.916304, 1.106379, 9.727501]]}}, "second": {"name": "ZrSeS", "formula": "ZrSeS", "structure_type": "octahedra, like CdI₂", "edges_against_the_facing_vacuum_eV": {"r2SCAN": {"valence": -6.17, "conduction": -5.092}, "HSE06": {"valence": -6.421, "conduction": -4.932}, "HSE06_with_spin_orbit_shift": {"valence": -6.305, "conduction": -4.929}}, "edges_in_this_cell's_zone": ["Γ", "M"], "gap_eV": 1.376, "least_direct_gap_eV": 1.981, "vacuum_rise_from_far_to_facing_side_eV": -0.084, "before_relaxing": {"symbols": ["S", "Zr", "Se"], "cell": [[3.6751, 0.0, 0.0], [-1.83755, 3.18273, 0.0], [0.0, 0.0, 17.151943]], "positions": [[-0.0, 2.12182, 7.0], [0.0, 0.0, 8.450097], [1.83755, 1.06091, 10.151943]]}, "relaxed": {"symbols": ["S", "Zr", "Se"], "cell": [[3.73564, 0.0, 0.0], [-1.86782, 3.235159, 0.0], [0.0, 0.0, 17.006284]], "positions": [[-0.0, 2.156773, 7.0], [-0.0, 0.0, 8.38677], [1.86782, 1.078386, 10.006284]]}}, "alignment": "type II, with electrons in ZrSeS and holes in PtTeSe, 0.82 eV apart", "barriers_from_first_into_second_eV": {"electron": -0.31, "hole": 0.555}, "stack": {"principal_strains": [[-0.0126, -0.0126], [0.0131, 0.0131]], "spacing_A": 3.317, "rigid_binding_meV_per_A2": 14.15, "rise_of_second_sheet_by_the_dipole_eV": 0.023, "before_relaxing": {"symbols": ["Se", "Pt", "Te", "Se", "Pt", "Te", "Se", "Pt", "Te", "Se", "Pt", "Te", "Se", "Pt", "Te", "Se", "Pt", "Te", "Se", "Pt", "Te", "S", "Zr", "Se", "S", "Zr", "Se", "S", "Zr", "Se", "S", "Zr", "Se", "S", "Zr", "Se", "S", "Zr", "Se", "S", "Zr", "Se"], "cell": [[10.012673, 0.0, 0.0], [5.006336, 8.671229, 0.0], [0.0, 0.0, 23.072785]], "positions": [[10.012672, 5.78082, 9.727501], [8.582291, 7.432482, 8.417557], [7.8671, 5.367903, 7.0], [3.575954, 4.542073, 9.727501], [12.158245, 6.193735, 8.417557], [11.443055, 4.129156, 7.0], [7.151909, 3.303326, 9.727501], [5.721527, 4.954988, 8.417557], [5.006336, 2.890409, 7.0], [10.727863, 2.064579, 9.727501], [9.297482, 3.716241, 8.417557], [8.582291, 1.651662, 7.0], [4.291145, 0.825832, 9.727501], [2.860764, 2.477494, 8.417557], [2.145573, 0.412915, 7.0], [12.873436, 8.258314, 9.727501], [6.436718, 1.238747, 8.417557], [10.727864, 7.845397, 7.0], [6.436718, 7.019567, 9.727501], [0.0, 0.0, 8.417557], [4.291145, 6.60665, 7.0], [10.322672, 5.950819, 13.066501], [11.753054, 7.602482, 14.453271], [9.607482, 8.015398, 16.072785], [9.607482, 2.234578, 13.066501], [11.037864, 3.886241, 14.453271], [8.892291, 4.299157, 16.072785], [6.746718, 4.712072, 13.066501], [8.1771, 6.363735, 14.453271], [6.031527, 6.776651, 16.072785], [6.031527, 0.995831, 13.066501], [7.461909, 2.647494, 14.453271], [5.316336, 3.06041, 16.072785], [3.170763, 3.473325, 13.066501], [4.601145, 5.124988, 14.453271], [12.468246, 5.537904, 16.072785], [7.461909, 8.428313, 13.066501], [3.885955, 1.408747, 14.453271], [1.740382, 1.821663, 16.072785], [13.898627, 7.189566, 13.066501], [0.31, 0.17, 14.453271], [8.1771, 0.582916, 16.072785]]}, "relaxed": {"symbols": ["Se", "Pt", "Te", "Se", "Pt", "Te", "Se", "Pt", "Te", "Se", "Pt", "Te", "Se", "Pt", "Te", "Se", "Pt", "Te", "Se", "Pt", "Te", "S", "Zr", "Se", "S", "Zr", "Se", "S", "Zr", "Se", "S", "Zr", "Se", "S", "Zr", "Se", "S", "Zr", "Se", "S", "Zr", "Se"], "cell": [[10.012673, 0.0, 0.0], [5.006336, 8.671229, 0.0], [0.0, 0.0, 23.065843]], "positions": [[10.009188, 5.779146, 9.770849], [8.580021, 7.433565, 8.452563], [7.867983, 5.367717, 7.003579], [3.579312, 4.547014, 9.782365], [12.158975, 6.195241, 8.451634], [11.443404, 4.129532, 7.003398], [7.151789, 3.297002, 9.786007], [5.722324, 4.955052, 8.452402], [5.007235, 2.890891, 7.0], [10.735564, 2.063475, 9.782402], [9.297217, 3.713818, 8.451205], [8.581375, 1.64965, 7.002662], [4.290235, 0.827619, 9.788007], [2.862171, 2.477917, 8.451718], [2.14476, 0.41426, 7.004094], [12.869316, 8.263835, 9.786261], [6.435905, 1.238754, 8.451639], [10.726341, 7.845692, 7.002333], [6.434019, 7.01651, 9.789027], [8.3e-05, -0.000636, 8.453243], [4.292282, 6.606244, 7.004457], [10.325095, 5.951012, 13.114442], [11.752011, 7.603595, 14.464379], [9.60734, 8.017337, 16.063849], [9.603235, 2.235598, 13.1018], [11.038965, 3.885232, 14.465887], [8.890776, 4.298068, 16.063656], [6.744165, 4.719485, 13.098019], [8.175786, 6.363492, 14.464927], [6.031626, 6.777671, 16.065843], [6.03553, 0.995962, 13.094664], [7.461732, 2.645617, 14.462835], [5.316318, 3.060468, 16.063011], [3.167935, 3.466935, 13.102572], [4.602774, 5.12666, 14.463855], [12.470302, 5.538232, 16.063968], [7.460796, 8.428752, 13.094428], [3.885921, 1.409715, 14.461751], [1.740076, 1.820426, 16.064623], [13.902973, 7.18652, 13.096405], [0.310486, 0.16894, 14.462463], [8.176839, 0.582566, 16.064446]]}}, "run_times": ["r²SCAN+rVV10 relaxation of a free sheet in VASP, on 8×8 k-points (3 atoms): 278 s on 16 vCPUs (AMD EPYC).", "r²SCAN and HSE06 bands of a free sheet in VASP, on 12×12 k-points, 2 runs (3 atoms): 87 to 125 s each on 16 vCPUs (Intel Xeon).", "r²SCAN bands of a free sheet with spin–orbit coupling in VASP, on 24×24 k-points, 2 runs (3 atoms): 272 to 518 s each on 16 vCPUs (AMD EPYC).", "r²SCAN+rVV10 relaxation of a free sheet in VASP, on 9×9 k-points (3 atoms): 398 s on 16 vCPUs (AMD EPYC).", "r²SCAN+rVV10 search for the stack's spacing in VASP, on 2×2 k-points (42 atoms): 298 s on 16 vCPUs (AMD EPYC).", "r²SCAN+rVV10 relaxation of the stack in VASP, on 2×2 k-points (42 atoms): 1,003 s on 16 vCPUs (AMD EPYC).", "r²SCAN+rVV10 energy and dipole of the stack in VASP, on 2×2 k-points (42 atoms): 595 s on 16 vCPUs (AMD EPYC).", "r²SCAN+rVV10 energy and dipole of the stack's lower sheet in VASP, on 2×2 k-points (21 atoms): 288 s on 16 vCPUs (AMD EPYC).", "r²SCAN+rVV10 energy and dipole of the stack's upper sheet in VASP, on 2×2 k-points (21 atoms): 356 s on 16 vCPUs (AMD EPYC)."]}